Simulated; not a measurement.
{"formula": "SrBeGe2O6", "space_group": "C2/c", "property": "effective masses", "method": {"name": "r²SCAN without spin–orbit coupling or phonons, as the bare bands' conductivity masses, averaged over each edge's carriers at 300 K", "program": "The DFT code and BoltzTraP2 26.3.1", "known_error": "We have no test on bands as narrow as its holes', whose masses depend strongly on the functional, and whose real carriers often hop as small polarons, while in our tests the electrons' masses of 12 semiconductors were 8% off HSE06's."}, "notes": ["A carrier's mass is the harmonic mean over directions.", "The distance to the next band is the least at one k-point, among the states within 0.1 eV of the edge.", "Coordinates of k are in the reciprocal axes of the conventional cell.", "The remaining notes are on the crystal's structure and ground state.", "The gap in r²SCAN is typically 20 to 30% too narrow, by our tests."], "values": {"electron_mass_mₑ": 0.47, "electron_masses_by_direction_mₑ": {"at 8° from c": 0.38, "along b": 0.53, "at 8° from the normal to the bc plane": 0.55}, "electron_density_of_states_mass_mₑ": 0.47, "effective_density_of_conduction_states_at_300_K_per_cm3": 8.1e+18, "conduction_bottom_at": "Γ", "distance_to_the_next_conduction_band_eV": 1.31, "hole_mass_mₑ": 5.4, "hole_masses_by_direction_mₑ": {"at 14° from the normal to the bc plane": 3.6, "along b": 6.7, "at 14° from c": 7.7}, "hole_density_of_states_mass_mₑ": 7.4, "effective_density_of_valence_states_at_300_K_per_cm3": 5.1e+20, "valence_top_at": "zone-boundary point k = (0, 1, 0)", "distance_to_the_next_valence_band_eV": 0.0}, "structure": {"cell": {"a": 10.526, "b": 9.489, "c": 5.946, "beta": 117.74}, "sites": [["Sr", "4e", 0, 0.1505, 0.25], ["Be", "4e", 0, 0.8064, 0.25], ["Ge", "8f", 0.2032, 0.421, 0.1389], ["O", "8f", 0.0991, 0.2748, 0.0097], ["O", "8f", 0.1105, 0.0885, 0.7027], ["O", "8f", 0.1633, 0.4473, 0.4021]], "relaxed_in": "r²SCAN", "starting_structure": "a calculated one from the Alexandria database"}, "ground_state": {"method": "r²SCAN", "program": "dft", "energy_above_hull_meV_per_atom": 59, "magnetic_order": "none"}, "run_times": {"this_property": ["r²SCAN single point with band energies, 5 runs (20 atoms, 36 k-points): from 14 s (bands at 66 k-points) to 29 s (bands at 320 k-points) on 16 vCPUs (Intel Xeon), summing to 1.7 min.", "BoltzTraP2, band interpolation and Boltzmann transport (20 atoms, 8 bands, 540 irreducible k-points): 7 s on 4 vCPUs (Intel Xeon).", "Together these used 28 vCPU-minutes."]}}